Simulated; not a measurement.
{"formula": "Ca2CuRuO6", "space_group": "P2_1/c", "property": "electric field gradients and quadrupole couplings", "method": {"name": "r²SCAN+U (U = 3 eV on Cu)", "program": "dft", "known_error": "In our tests on 74 crystals, none a known magnet or with a U, 83 quadrupole couplings lay typically 10% from the measured ones, but small ones can be far off, and in four salts with nearly degenerate d orbitals Fe's Mössbauer splittings were mostly 1.6 to 3 times too large."}, "notes": ["The gradients are for atoms at rest. Vzz is the tensor's principal value of largest size. A coupling is the size of eQVzz/h, for the isotope's tabulated quadrupole moment Q (Stone, IAEA, INDC(NDS)-0833, 2021). A site's number counts its element's sites in the structure's order.", "The gradients are those of the magnetic state, whose order, uneven filling of the orbitals or slight distortion can give a site a gradient or an asymmetry that the structure's symmetry forbids. Where it makes a site's atoms differ, the largest is given. An NQR line leaves out the hyperfine field of that order, which would split it.", "The remaining notes are on the crystal's structure and ground state.", "r²SCAN+U can choose the wrong magnetic order, or give one to a crystal that really has none.", "Where Cu is beyond divalent, the gap and the moments can be false: r²SCAN with a U gave both to LaCuO₃, whose films are paramagnetic metals (Wang et al., arXiv:2504.07369, 2025)."], "caution": "Some of these results are doubtful; see the notes after them.", "values": {"sites": {"Ca": {"Vzz_1e21_V_per_m2": -2.09, "asymmetry": 0.2, "isotope": "43Ca", "quadrupole_coupling_size_MHz": 2.07, "highest_NQR_line_MHz": 0.441}, "Cu": {"Vzz_1e21_V_per_m2": -2.01, "asymmetry": 0.95, "Vzz_axis": "towards a neighbouring O", "isotope": "63Cu", "quadrupole_coupling_size_MHz": 10.7, "highest_NQR_line_MHz": 6.11}, "Ru": {"Vzz_1e21_V_per_m2": -3.15, "asymmetry": 0.38, "isotope": "101Ru", "quadrupole_coupling_size_MHz": 35.1, "highest_NQR_line_MHz": 10.2}, "O1": {"Vzz_1e21_V_per_m2": 9.09, "asymmetry": 0.26, "isotope": "17O", "quadrupole_coupling_size_MHz": 5.63, "highest_NQR_line_MHz": 1.67}, "O2": {"Vzz_1e21_V_per_m2": 8.86, "asymmetry": 0.3, "isotope": "17O", "quadrupole_coupling_size_MHz": 5.48, "highest_NQR_line_MHz": 1.62}, "O3": {"Vzz_1e21_V_per_m2": 9.05, "asymmetry": 0.41, "isotope": "17O", "quadrupole_coupling_size_MHz": 5.6, "highest_NQR_line_MHz": 1.63}}}, "structure": {"cell": {"a": 5.332, "b": 5.517, "c": 9.234, "beta": 125.05}, "sites": [["Ca", "4e", 0.2342, 0.0597, 0.7486], ["Cu", "2a", 0, 0, 0], ["Ru", "2d", 0.5, 0, 0.5], ["O", "4e", 0.1585, 0.1966, 0.4534], ["O", "4e", 0.258, 0.7101, 0.45], ["O", "4e", 0.3467, 0.0266, 0.2533]], "relaxed_in": "r²SCAN+U (U = 3 eV on Cu)", "starting_structure": "a calculated one from the Alexandria database"}, "ground_state": {"method": "r²SCAN+U", "program": "dft", "energy_above_hull_meV_per_atom": 29, "magnetic_order": "ferrimagnetic"}, "notes_on_the_results": {"notes": ["By Löwdin's projections, Cu's d orbitals hold 9.13 electrons, and dxy + dx²−y² − (dxz + dyz)/2 − dz² is −0.07, with z along the axis of Vzz. These counts move charge from anions to cations, so they compare only between sites with like neighbours, and to about 0.03 electron. A positive imbalance makes Vzz more positive, but uneven p orbitals, which aren't counted, often outweigh it.", "Where the asymmetry is near 1, Vzz's sign and axis say little.", "The remaining notes are on the crystal's structure and ground state.", "The electrons with a U may settle in several states, and this is the lowest that a search found in this cell.", "The crystal has moments on Ru, which has no U, and in our tests on such compounds so narrow a gap in r²SCAN+U was typically a seventh of HSE06's.", "The ground state leaves out spin–orbit coupling, which is strong on Ru, and can change or remove the moments, and with them the order and any gap."]}, "run_times": {"this_property": ["r²SCAN+U single point with electric field gradients (20 atoms, 200 k-points, spin-polarised): 43 s on 16 vCPUs (AMD EPYC).", "r²SCAN+U single point (20 atoms, 200 k-points, spin-polarised): 41 s on 16 vCPUs (AMD EPYC).", "Together these used 22 vCPU-minutes."]}}